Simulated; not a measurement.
{"formula": "Cr2Te3", "space_group": "P-31c", "property": "surface energy and work function", "of": {"face": "(1 0 -1 1)", "termination": "half a plane of Cr, with Te at 0.23 Å beneath it as cut"}, "method": {"name": "r²SCAN on a slab", "program": "dft", "known_error": "In our r²SCAN tests on four faces of Fe and Ni, work functions were 0.25 to 1.0 eV too low, and Fe's mean surface energy matched measurement; other magnets' are untested."}, "notes": ["The slab was started in the crystal's magnetic order, and no other was tried at the face.", "The surface stress is rough: in our test on one face of a metal, it went from 0.8 to 1.9 N/m with the mesh and the thickness.", "The moments are sizes, for each element's outermost atoms, however deep those lie. Each is within a sphere whose radius is about 0.4 of its atom's shortest bond, so a change in that bond at the face changes the value by that alone.", "The cut leaves half of one plane on each side, and a face that ends in a whole plane can have very different values.", "The cut breaks 11.5 Cr–Te (2.73 to 2.78 Å) bonds per nm², for the two new faces together.", "The slab is bare and stoichiometric. A learned potential (PET-OMat) chose its cut and starting positions, from which r²SCAN relaxed it. A reconstruction may have been missed, and no other thickness was tried.", "The values leave out spin–orbit coupling.", "The remaining notes are on the crystal's structure and ground state.", "r²SCAN can give a metal moments that are too large, or that the real one lacks, and can choose the wrong order.", "r²SCAN's large moments on Cr made several metals' volumes over 5% too large in our tests."], "caution": "The crystal's structure or ground state is in some doubt; see the notes after the results.", "structure": {"cell": {"a": 6.898, "c": 12.491}, "sites": [["Cr", "2b", 0, 0, 0], ["Cr", "2c", "1/3", "2/3", 0.25], ["Cr", "4f", "1/3", "2/3", -0.0086], ["Te", "12i", -0.0079, 0.3289, 0.6208]], "relaxed_in": "r²SCAN", "starting_structure": "a measured one from the Crystallography Open Database", "slab": {"atoms": 80, "thickness_A": 10.8, "surface_cell": {"a": 13.8, "b": 14.27, "gamma": 76.0}}}, "values": {"surface_energy_J_per_m2": 0.65, "work_function_eV": 5.01, "tensile_surface_stress_averaged_over_directions_N_per_m": 0.1, "outer_atoms_move_out_from_slab_middle_A": {"Cr": -0.64}, "moment_within_spheres_of_topmost_atoms_μB": {"Cr": 3.58}, "their_moment_within_spheres_in_the_crystal_μB": {"Cr": 3.21}}, "ground_state": {"method": "r²SCAN", "program": "dft", "energy_above_hull_meV_per_atom": 0, "magnetic_order": "ferromagnetic"}, "notes_on_the_results": {"notes": ["Another cut of this face gives 0.64 J/m², as the mean of its two sides.", "The remaining notes are on the crystal's structure and ground state.", "Its volume ends 6% larger than in the measured structure from which it began, which is beyond the usual error."]}, "run_times": {"this_property": ["The learned potential PET-OMat, first guess at the structure, which DFT may not use (20 atoms): 9 s on 4 vCPUs (AMD EPYC).", "The learned potential PET-OMat, screening and relaxations of candidate slabs, 3 runs (at most 96 atoms): from 54 s (1 face) to 4.1 min (12 faces) on 16 vCPUs (AMD EPYC), summing to 6.7 min.", "r²SCAN relaxation in a fixed cell (20 atoms, 36 k-points, spin-polarised, cell with vacuum, 4 steps): 45 s on 16 vCPUs (AMD EPYC).", "r²SCAN relaxation in a fixed cell (40 atoms, 24 k-points, spin-polarised, cell with vacuum, 5 steps): 10 s on one H100 GPU.", "r²SCAN single point, 2 runs (20 atoms, spin-polarised): 2.1 min (384 k-points) and 2.7 min (64 k-points, cell with vacuum) on 4 vCPUs.", "r²SCAN single point, 2 runs (40 atoms, spin-polarised): 4.0 min (240 k-points) and 4.3 min (40 k-points, cell with vacuum) on 16 vCPUs.", "r²SCAN relaxation in a fixed cell, 3 runs (spin-polarised, cell with vacuum, 6 steps): from 3.3 min (40 atoms, 18 k-points) to 6.7 min (80 atoms, 9 k-points) on 16 vCPUs (AMD EPYC), summing to 15 min.", "r²SCAN single point, 6 runs (spin-polarised): from 2.9 min (20 atoms, 416 k-points) to 5.4 min (80 atoms, 16 k-points, cell with vacuum) on 16 vCPUs, summing to 23 min.", "Together these used 15 vCPU-hours and 10 s of an H100.", "These runs were for 5 cuts of its faces together."]}}